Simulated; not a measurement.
{"formula": "CdZnS2", "space_group": "Pna2_1", "property": "point defect", "of": {"defect": "Li on Zn's site"}, "method": {"name": "DD-RSH-CAM supercell at one k-point, with the atoms held where r²SCAN left them after a search in PBEsol, and corrected for its size", "program": "VASP 6.6.1, with our DFT code for the band gap and the permittivities, and pydefect 0.10.1 for the correction", "known_error": "Four deep acceptors' levels were 0.4 to 1.2 eV deeper than measured."}, "notes": ["Charges from +3 to −1 were calculated, in a supercell of 48 atoms whose images lie 9.5 Å apart. There, at one mean-value k-point, away from Γ, VASP relaxed 19 defect structures with PBEsol, and then, with r²SCAN, the best at each charge that the defect held. A relaxation stops, often at its first step in the second functional, once it is predicted to gain under 4 meV more in the first or 8 meV in the second, and that gain is counted. One that runs out of steps may have up to 50 meV left. The size correction (after Kumagai and Oba) uses a static permittivity of 8.6 to 9.2 by axis.", "VASP then ran DD-RSH-CAM on four of the defect's structures and on the perfect cell, with the atoms held. Those are the states that were stable in r²SCAN or might become so, and the hybrid hasn't tested any other charge. The valence-band top is the perfect cell's highest level, moved by r²SCAN's step from its k-point to the true top, and the gap of 3.3 eV is DD-RSH-CAM's by our DFT code. DD-RSH-CAM's share of exact exchange falls from 100% at short range to 18% at long range, which is the inverse of the crystal's electronic permittivity, and is half way between at 0.4 Å.", "This Li has no valence electron left to give once the defect's charge is −1, so at +1 the further holes are on the host's atoms. Only the nearest neighbours are listed, so longer bonds may be left out.", "The remaining notes are on the crystal's structure and ground state.", "The gap in r²SCAN is typically 20 to 30% too narrow, by our tests."], "caution": "Some of these results are doubtful; see the notes after them.", "structure": {"cell": {"a": 6.866, "b": 7.988, "c": 6.5}, "sites": [["Cd", "4a", 0.0876, 0.1235, 0], ["Zn", "4a", 0.0781, 0.6261, -0.0003], ["S", "4a", 0.0678, 0.6115, 0.6402], ["S", "4a", 0.097, 0.1386, 0.6083]], "relaxed_in": "r²SCAN", "starting_structure": "a calculated one from the Alexandria database"}, "values": {"host_band_gap_eV": 3.33, "stable_charges": [2, 1, -1], "further_charges_may_be_stable": true, "transition_levels": [{"charges": "+2/+1", "above_valence_band_eV": 0.21, "below_conduction_band_eV": 3.12}, {"charges": "+1/-1", "above_valence_band_eV": 0.56, "below_conduction_band_eV": 2.77}]}, "ground_state": {"method": "r²SCAN", "program": "our DFT code", "energy_above_hull_meV_per_atom": 6, "magnetic_order": "none"}, "notes_on_the_results": {"notes": ["As the Fermi level rises through the gap, the defect's charge goes from +2 to +1, then −1. (+2/+1) lies 0.21 eV above the valence-band top and 3.12 eV below the conduction-band bottom. (+1/−1) lies 0.56 eV above the valence-band top and 2.77 eV below the conduction-band bottom. It takes more than one electron at once, but there the charge 0 lies 0.09 eV higher, so near that a negative U isn't shown.", "Counting from the valence-band top, the study from r²SCAN's energies, in HSE06's gap of 2.7 eV, has (0/−1) at 0.40 eV. That puts (0/−1) 2.29 eV below HSE06's conduction-band bottom. That study's energy at a charge of 0 isn't plain r²SCAN's, whose self-interaction tends to spread a carrier. The trapped hole's energy is taken from its orbital, as calculated in the same structure without that carrier.", "At a charge of −1, it has 4 S at 2.39 Å, where Zn had 4 S at 2.34 Å. At a charge of +1, it has 4 S at 2.26 to 2.37 Å, where Zn had 4 S at 2.34 Å, and lies 0.6 Å off the site, and one S atom has moved 1.0 Å off its site, and two S have formed a bond of 2.12 Å. At a charge of +2, with one unpaired electron and 62% of the atoms' spin on one S, it has 4 S at 2.27 to 2.45 Å, where Zn had 4 S at 2.34 Å, and lies 0.9 Å off the site, and one S atom has moved 1.4 Å off its site, and two S have formed a bond of 2.02 Å.", "At a charge of +2, DD-RSH-CAM leaves a force of 0.9 eV/Å, net of any in the perfect cell, on an atom, so that state might gain up to some tenths of an eV by relaxing. With self-interaction taken out, the study in r²SCAN traps a hole 0.40 eV from the valence-band top, at a charge of 0. Methods can differ by half an eV or more on such a carrier, even on one structure.", "That near the valence-band top, and at so high a charge, (+2/+1) may not lie in the gap at all, given the error of the correction for the cell's size.", "No starting structure put a second hole into the first one's distortion, so a state with two may lie lower than any here, which would deepen its level or add one."]}, "run_times": {"this_property": ["Our DFT code, r²SCAN DFPT permittivity and Born charges with their ground state (16 atoms, 48 k-points, 150-point k-mesh for the density and further k-points of its own for the field's response): 89 s on 16 vCPUs (AMD EPYC).", "Our DFT code, RPA@r²SCAN dielectric matrix at one q-point with its ground state (16 atoms, 2 k-points, 1,487 empty bands, 150 eV screening cutoff): 37 s on 16 vCPUs (Intel Xeon).", "Our DFT code, DD-RSH-CAM single point (16 atoms, 36 k-points): 2.0 min on 16 vCPUs (AMD EPYC).", "Our DFT code, r²SCAN single point (16 atoms, 36 k-points): 22 s on 4 vCPUs (AMD EPYC).", "Our DFT code, HSE06 single point (16 atoms, 36 k-points): 91 s on 16 vCPUs (AMD EPYC).", "Our DFT code, r²SCAN single point with band energies (16 atoms, 54 k-points, bands at 4 k-points): 28 s on 4 vCPUs (AMD EPYC).", "Our DFT code, r²SCAN DFPT Γ-point phonons, permittivity and Born charges with their ground state (16 atoms, 48 k-points, 150-point k-mesh for the density and further k-points of its own for the field's response): 2.8 min on 16 vCPUs (AMD EPYC).", "pydefect, finite-size charge corrections, 29 runs: 2 to 3 s each on 4 vCPUs (AMD EPYC), summing to 64 s.", "Its runs, timed or not, include those on the perfect crystal, and the semilocal search for the defect's structures."]}}